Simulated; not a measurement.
{"formula": "Ba5Sn2As6", "space_group": "Pbam", "property": "Mössbauer parameters", "of": {"nucleus": "119Sn"}, "method": {"name": "r²SCAN+rVV10", "program": "dft", "known_error": "In our tests its isomer shifts missed 27 measured ones by 0.12 mm/s on average, and its splittings were typically a quarter off, and too large for tin(II)."}, "notes": ["The parameters are for atoms at rest. Velocities are for the γ ray of 23.87 keV. The splitting has the sign of eQVzz, for the excited level's tabulated quadrupole moment Q of −132 mb (Stone, IAEA, INDC(NDS)-0833, 2021).", "The isomer shift is against CaSnO₃ or SnO₂, from the density at the nucleus by a straight line that is fitted to the measured shifts of 27 sites. How well it ranks similar crystals hasn't been tested.", "Spin–orbit coupling is left out, which can move the gradients at and beside Sn. In our tests it moved some heavy elements' by next to nothing, and Bi's in Bi₂Se₃ by over half."], "caution": "The crystal's structure or ground state is in some doubt; see the notes after the results.", "structure": {"cell": {"a": 13.071, "b": 14.835, "c": 4.365}, "sites": [["Ba", "2a", 0, 0, 0], ["Ba", "4g", 0.1202, 0.2398, 0], ["Ba", "4g", 0.1261, 0.5694, 0], ["Sn", "4h", 0.2178, 0.8986, 0.5], ["As", "4g", 0.1392, 0.8102, 0], ["As", "4h", 0.0821, 0.3978, 0.5], ["As", "4h", 0.1744, 0.0722, 0.5]], "relaxed_in": "r²SCAN+rVV10", "starting_structure": "a guess, made by putting other elements into another crystal's structure, and relaxing or resizing it with learned potentials"}, "values": {"sites": {"Sn": {"isomer_shift_mm_per_s": 1.74, "quadrupole_splitting_mm_per_s": 0.55, "Vzz_1e21_V_per_m2": -6.24, "asymmetry": 0.6, "Vzz_axis": "at 36° to its shortest bond (to As)"}}}, "ground_state": {"method": "r²SCAN+rVV10", "program": "dft", "energy_above_hull_meV_per_atom": 0, "magnetic_order": "none"}, "notes_on_the_results": {"notes": ["By Löwdin's projections, Sn's valence shell holds 1.27 s and 2.27 p electrons, of which the p orbital along the axis of Vzz holds 0.78 electrons, and the two across it 0.75 each on average. These counts move charge from anions to cations, so they compare only between sites with like neighbours, and to about 0.03 electron. In our tests an imbalance of under 0.2 electron followed the gradient poorly. In a few test crystals an s electron was worth about +3.6 mm/s of shift, and a p electron −0.4.", "The remaining notes are on the crystal's structure and ground state.", "The ground state's band edges weren't searched for again with spin–orbit coupling, so its gap with that may be too wide.", "In r²SCAN+rVV10, a gap as narrow as this crystal's is often half the real one, or less."]}, "run_times": {"this_property": ["r²SCAN+rVV10 single point with electric field gradients (26 atoms, 60 k-points): 32 s on 16 vCPUs (Intel Xeon).", "r²SCAN+rVV10 single point (26 atoms, 60 k-points): 64 s on 16 vCPUs (Intel Xeon).", "Together these used 26 vCPU-minutes."]}}